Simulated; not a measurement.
{"formula": "C10H12F6NO2P", "space_group": "P-1", "property": "effective masses", "method": {"name": "r²SCAN+rVV10 without spin–orbit coupling or phonons, as the bare bands' conductivity masses, averaged over each edge's carriers at 300 K", "program": "The DFT code and BoltzTraP2 26.3.1"}, "notes": ["A carrier's mass is the harmonic mean over directions.", "The distance to the next band is the least at one k-point, among the states within 0.1 eV of the edge.", "A density-of-states mass gives the effective density of states at 300 K, and can lie under the conductivity mass where a band isn't parabolic.", "Values are capped at 50 mₑ. A heavier mass is only rough, and the interpolation's noise can make it far too light.", "Coordinates of k are in the reciprocal axes of the conventional cell.", "The remaining notes are on the crystal's structure and ground state.", "In a crystal of molecules, the gap in r²SCAN+rVV10 was typically 35 to 45% narrower than by G₀W₀ in our tests."], "values": {"electron_mass_mₑ": 5.0, "electron_masses_by_direction_mₑ": {"at 21° from [1−10]": 3.4, "at 20° from [111]": 5.7, "at 11° from [01−1]": 7.4}, "electron_density_of_states_mass_mₑ": 4.3, "effective_density_of_conduction_states_at_300_K_per_cm3": 2.2e+20, "conduction_bottom_at": "zone-boundary point k = (0, 0.5, 0)", "distance_to_the_next_conduction_band_eV": 0.06, "hole_mass_mₑ": 12, "hole_masses_by_direction_mₑ": {"at 7° from c": 6.3, "at 10° from the normal to the bc plane": 12, "normal to the ac plane": "over 50"}, "hole_density_of_states_mass_mₑ": 9.3, "effective_density_of_valence_states_at_300_K_per_cm3": 7.1e+20, "valence_top_at": "zone-boundary point k = (0, 0, 0.5)", "distance_to_the_next_valence_band_eV": 0.17}, "structure": {"cell": {"a": 6.616, "b": 8.881, "c": 10.527, "alpha": 103.72, "beta": 101.61, "gamma": 93.69}, "sites": [["C", "2i", 0.0059, 0.1049, 0.3621], ["C", "2i", 0.0544, 0.8967, 0.1276], ["C", "2i", 0.0792, 0.3388, 0.0478], ["C", "2i", 0.0698, 0.7897, 0.0063], ["C", "2i", 0.1141, 0.1329, 0.8119], ["C", "2i", 0.1333, 0.0264, 0.6932], ["C", "2i", 0.17, 0.1278, 0.302], ["C", "2i", 0.2411, 0.3679, 0.9866], ["C", "2i", 0.2596, 0.2667, 0.8701], ["C", "2i", 0.385, 0.0621, 0.145], ["H", "2i", -0.0045, 0.1897, 0.4522], ["H", "2i", 0.0688, 0.4189, 0.1408], ["H", "2i", 0.1484, 0.4869, 0.7159], ["H", "2i", 0.2212, 0.7233, 0.8679], ["H", "2i", 0.2598, 0.0508, 0.6467], ["H", "2i", 0.2873, 0.2271, 0.3443], ["H", "2i", 0.2987, 0.5933, 0.6721], ["H", "2i", 0.3515, 0.471, 0.0339], ["H", "2i", 0.3449, 0.0855, 0.047], ["H", "2i", 0.383, 0.2873, 0.8205], ["H", "2i", 0.4724, 0.9623, 0.1387], ["H", "2i", 0.4751, 0.1637, 0.2178], ["P", "2i", 0.3408, 0.683, 0.3905], ["O", "2i", 0.2234, 0.8146, 0.9452], ["O", "2i", 0.2511, 0.5778, 0.7497], ["N", "2i", 0.1954, 0.028, 0.1915], ["F", "2i", 0.0877, 0.6627, 0.3702], ["F", "2i", 0.3144, 0.6624, 0.2315], ["F", "2i", 0.3392, 0.8685, 0.413], ["F", "2i", 0.3376, 0.4975, 0.3698], ["F", "2i", 0.3624, 0.7055, 0.5514], ["F", "2i", 0.4099, 0.297, 0.5873]], "relaxed_in": "r²SCAN+rVV10", "starting_structure": "a measured one from the Crystallography Open Database"}, "ground_state": {"method": "r²SCAN+rVV10", "program": "dft", "energy_above_hull_meV_per_atom": 132, "magnetic_order": "none"}, "notes_on_the_results": {"notes": ["Holes, whose edge lies at the zone-boundary point k = (0, 0, 0.5): 6.30 mₑ at 7° from c, 11.7 at 10° from the normal to the bc plane and 230 normal to the ac plane, with a harmonic mean of 12.1. Their density-of-states mass, with all bands and valleys, is 9.27 mₑ. At the edge's own wavevector, the next band lies 0.25 eV lower. Among the states within 0.1 eV of the edge, that vertical distance falls to about 0.17 eV.", "The remaining notes are on the crystal's structure and ground state.", "Its volume ends 6% smaller than in the measured structure from which it began. The calculation leaves out thermal and zero-point expansion."], "on_the_method": {"known_error": "We have no test on crystals of molecules or on bands as narrow as its electrons' and holes', whose masses depend strongly on the functional, and whose real carriers often hop as small polarons."}}, "run_times": {"this_property": ["r²SCAN+rVV10 single point with band energies, 5 runs (64 atoms, 16 k-points): from 18 s (bands at 1 k-point) to 95 s (bands at 320 k-points) on 16 vCPUs (Intel Xeon), summing to 5.0 min.", "BoltzTraP2, band interpolation and Boltzmann transport (64 atoms, 4 bands, 302 irreducible k-points): 2 s on 4 vCPUs (AMD EPYC).", "Together these used 81 vCPU-minutes."]}}